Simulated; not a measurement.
{"formula": "Tl4PbI6", "space_group": "Pbam", "property": "lattice thermal conductivity", "of": {"temperature_K": 600}, "method": {"name": "the phonons' Boltzmann equation with three-phonon, four-phonon and isotope scattering, and wave-like tunnelling between branches, on forces from r²SCAN+rVV10", "program": "The DFT code, phono3py 4.13 and FourPhonon 1.3, with our own scripts for the force constants", "known_error": "In our tests near 300 K, some in PBEsol, crystals that were too anharmonic for this method or had imaginary modes came out at 0.3 to 4 times the measured value."}, "notes": ["An element's sites are numbered in the order in which the structure lists them.", "Wavevectors q are in the reciprocal axes of the conventional cell.", "The vibrations are calculated without spin–orbit coupling, which can shift them with such heavy atoms.", "The remaining notes are on the crystal's structure and ground state.", "Without spin–orbit coupling, the gap in r²SCAN+rVV10 of a halide of Tl or Pb is typically about 10% too narrow.", "With spin–orbit coupling a gap in r²SCAN+rVV10 is usually too narrow, so it needn't be nearer the real one than the gap without."], "caution": "Some of these results are doubtful; see the notes after them.", "structure": {"cell": {"a": 9.849, "b": 18.967, "c": 4.578}, "sites": [["Tl", "4g", 0.1032, 0.4199, 0], ["Tl", "4g", 0.2021, 0.7046, 0], ["Pb", "2b", 0, 0, 0.5], ["I", "4g", 0.061, 0.8836, 0], ["I", "4h", 0.0959, 0.2855, 0.5], ["I", "4h", 0.1939, 0.5547, 0.5]], "relaxed_in": "r²SCAN+rVV10", "starting_structure": "a measured one from the Crystallography Open Database"}, "values": {"conductivity_W_per_m_K": null}, "ground_state": {"method": "r²SCAN+rVV10", "program": "dft", "energy_above_hull_meV_per_atom": 0, "magnetic_order": "none"}, "notes_on_the_results": {"notes": ["The conductivity isn't settled, since in displacements as large as thermal motion's at 600 K the cubic forces are 42.9% of the harmonic ones, and we trust force constants of the lattice at rest only up to 30%. The fitted force constants give no imaginary phonon.", "Its phonons' widths are on average 24.1% of their frequencies, counting none as over 100%, where we trust this perturbation theory only up to 8%. Without four-phonon scattering, whose calculated rates are unsure once they are so high, the mean width would be 12.3%. The solution itself came to 0.16 W/(m K), as a mean over directions. That and the figures below may be far off, and count as no values. In our tests, crystals that were too anharmonic mostly came out at 0.4 to 0.9 times their measured conductivities, but CuI at 4 times. The force constants were fitted to the forces in 64 randomly displaced supercells, with Born charges found by perturbation theory with r²SCAN.", "By direction, the solution came to 0.14 W/(m K) along a, 0.15 along b and 0.17 along c.", "The heat capacity is 1.06 MJ/(m³ K). In displacements as large as classical thermal motion's, the cubic forces are 43% of the harmonic ones. The strongest bonds set that figure, which says little of a loosely held atom. Over all the modes, most of which carry little heat, the phonons' widths are on average 24.1% of their frequencies, and would be 12.3% without four-phonon scattering. Four-phonon collisions make 36% of the scattering of those that carry the heat.", "Half of the heat is carried by phonons below 15 cm⁻¹, and nine tenths below 65, in a spectrum that reaches 112. Half is carried by free paths of over 2.6 nm, in modes that hold 0.61% of the heat capacity. Half is carried by phonons that are faster than 0.97 km/s, and half by those that live longer than 2.7 ps. These medians follow whichever modes still carry the heat, so more scattering can raise them.", "By frequency, in steps of 10 cm⁻¹ from zero, the shares of the heat are 27, 37, 13, 9, 3, 1, 2, 2, 2 and 3%, with 2% above 100. By branch, counted from the lowest at each wavevector, the first 6 carry 21, 19, 15, 7, 5 and 1%, and the other 60 together 32%.", "These are the 8 modes with the largest shares of the heat on this mesh of 273 wavevectors, each with its number of equivalent wavevectors, its frequency, speed and lifetime, and their joint share: branch 3 at q = (1/7, 0, 0), ×2, 10 cm⁻¹, 2.1 km/s, 9.0 ps, 4.6%; branch 3 at q = (0, 0, 1/13), ×2, 12 cm⁻¹, 2.0 km/s, 6.0 ps, 3.6%; branch 3 at q = (1/7, 0, 1/13), ×4, 15 cm⁻¹, 1.9 km/s, 3.4 ps, 3.0%; branch 1 at q = (1/7, 0, 0), ×2, 5 cm⁻¹, 1.0 km/s, 22 ps, 2.7%; branch 1 at q = (1/7, 1/3, 1/13), ×8, 9 cm⁻¹, 0.89 km/s, 7.5 ps, 2.7%; branch 4 at q = (1/7, 1/3, 0), ×4, 15 cm⁻¹, 1.8 km/s, 2.8 ps, 2.4%; branch 1 at q = (1/7, 0, 1/13), ×4, 8 cm⁻¹, 1.0 km/s, 9.6 ps, 2.4%; branch 2 at q = (1/7, 1/3, 1/13), ×8, 11 cm⁻¹, 1.1 km/s, 4.3 ps, 2.2%. The modes nearest Γ also stand for the longer waves that the mesh misses, so their shares, and those of the lowest frequencies, depend on the mesh. The four-phonon rates are sampled at random, so the lifetime and share of a mode that is scattered mostly that way can be far off.", "It would be 22% higher without four-phonon scattering, the same with one isotope of each element, and the same by relaxation times, which treat every collision as resisting the flow. Tunnelling between modes gives 70% of it, or 0.11 W/(m K), which is left out of the shares of the heat above. Our own correction for the longest sound waves, which phono3py's mesh samples poorly, gives 5% of the conductivity. In grains of 100 nm, whose walls scatter every phonon, it is 0.15 W/(m K), or 94% as much. That includes 0.11 W/(m K) of tunnelling, which was calculated again with the walls' scattering added to the modes' widths. Of the heat in those grains, tunnelling aside, half is carried below 15 cm⁻¹ and nine tenths below 68, and the lowest three branches carry 53%. With tunnelling, the conductivity within such a grain is 0.13 W/(m K) along a, 0.15 along b and 0.17 along c. Tunnelling isn't calculated again for the mean values without four-phonon scattering and with one isotope of each element, but is held at 0.11 W/(m K).", "By the fitted force constants, the lowest optical mode at Γ is 16 cm⁻¹, moving the atoms mostly along a, with 44% of its kinetic energy on I (22% on I3 and 20% on I1), 36% on Tl (36% on Tl1) and 20% on Pb; and the lowest mode of the waves that double the cell, at q = (0, 1/2, 0), is 9 cm⁻¹, moving the atoms mostly along a, with 48% of its kinetic energy on Tl (25% on Tl2 and 23% on Tl1), 40% on I (14% on I1 and 13% on I3) and 12% on Pb. Under 40 cm⁻¹ the fit can be off by tens of cm⁻¹, and can hide a weak instability. A mode can be low because its atoms are heavy, so these shares needn't show which atom is held most loosely.", "At 600 K its phonons are strongly damped. Heat then also shifts their frequencies, which is left out, and can change the value by a third or more.", "A separate calculation of its harmonic spectrum, by frozen waves, found no imaginary mode at its own wavevectors.", "The remaining notes are on the crystal's structure and ground state.", "The ground state's band edges weren't searched for again with spin–orbit coupling, so its gap with that may be too wide."]}, "run_times": {"this_property": ["Drawing of randomly displaced supercells: 3 s on 4 vCPUs (Intel Xeon).", "r²SCAN+rVV10 single point, 68 runs: from 10 s (66 atoms, 2 k-points) to 81 s (110 atoms, 2 k-points) on 16 vCPUs, summing to 39 min.", "r²SCAN DFPT permittivity and Born charges with their ground state (22 atoms, 16 k-points, further k-points of its own for the field's response): 2.5 min on 16 vCPUs (Intel Xeon).", "phono3py and FourPhonon, phonon Boltzmann transport with three-phonon scattering and randomly sampled four-phonon processes, after a fit of force constants to given forces (22 atoms, 273 three-phonon q-points): 4.1 min on 16 vCPUs (Intel Xeon).", "Together these used 12 vCPU-hours."]}}